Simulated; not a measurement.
{"formula": "Cs3BaMn2F9", "space_group": "P-3m1", "property": "relaxed structure and formation energy", "method": {"name": "r²SCAN+U (U = 1.7 eV on Mn)", "program": "dft", "known_error": "On oxides and halides with a U in our tests, it missed measured formation enthalpies by 0.03 eV per atom and volumes by 1% on average. Its competing phases and elements may have used any of our builds. Put on one zero, their energies agreed within 0.13 meV per atom in nine of ten, but about one magnetic run in fifty ended in another state."}, "notes": ["A learned potential took the relaxation's first steps, and DFT finished it. No distortion of lower symmetry was looked for, except any that an order of spins or orbitals brings, so the crystal may be unstable against one.", "The hull is built from a list of measured and predicted phases of these elements, in the same method. Most of those were relaxed by a learned potential and then loosely by DFT, which in a few left the potential's cell as it was.", "The energies of the metals with a U, and of O₂, F₂ and Cl₂, each have a shift that is fitted to measured formation enthalpies.", "In our tests on fluorides of Cr and Co, the method favoured the metal's higher valence by about 0.2 eV per metal atom, which bears on the energy above the hull.", "A label such as Cs1 counts that element's sites, in the structure's order.", "The formation energy is relative to bcc Cs, bcc Ba, Mn's fitted energy and F₂'s fitted energy.", "Our list of phases has no other structure of this formula, so none was compared.", "In our tests on five chlorides and bromides, the gap in r²SCAN with a U was up to 1.5 eV too narrow. We have tested no fluoride, whose gap may be several eV too narrow.", "r²SCAN+U can choose the wrong magnetic order, or give one to a crystal that really has none."], "caution": "Some of these results are doubtful; see the notes after them.", "structure": {"cell": {"a": 6.388, "c": 7.986}, "sites": [["Cs", "1a", 0, 0, 0], ["Cs", "2d", "1/3", "2/3", 0.3169], ["Ba", "1b", 0, 0, 0.5], ["Mn", "2d", "1/3", "2/3", 0.8519], ["F", "3e", 0.5, 0, 0], ["F", "6i", 0.1807, 0.8193, 0.6946]], "relaxed_in": "r²SCAN+U (U = 1.7 eV on Mn)", "before_relaxation": {"source": "a calculated one from the Alexandria database", "space_group": "P-3m1", "cell": {"a": 6.479, "c": 8.145}, "sites": [["Cs", "1a", 0, 0, 0], ["Cs", "2d", "1/3", "2/3", 0.3104], ["Ba", "1b", 0, 0, 0.5], ["Mn", "2d", "1/3", "2/3", 0.8497], ["F", "3e", 0.5, 0, 0], ["F", "6i", 0.1799, 0.8201, 0.695]]}}, "values": {"formation_energy_eV_per_atom": -3.216, "energy_above_hull_meV_per_atom": 33, "band_gap_eV": 4.57, "gap_is_direct": false, "least_direct_gap_eV": 4.61, "density_g_per_cm3": 4.81, "volume_Å3_per_atom": 18.82, "magnetic_order": "antiferromagnetic", "kind_of_order_is_decided_in_this_method": true, "net_moment_μB_per_formula_unit": 0.0, "dimensions_of_bonding": 3, "is_polar": false, "nearest_neighbours_Å": {"Mn–F": 2.1, "Ba–F": 2.53, "Cs–F": 3.13}, "neighbours": {"Cs1": "12 F (6 at 3.15 and 6 at 3.19 Å) [CsF₁₂ cuboctahedron]", "Cs2": "12 F (3 at 3.13, 6 at 3.20 and 3 at 3.46 Å) [CsF₁₂ cuboctahedron]", "Ba": "6 F at 2.53 Å [BaF₆ octahedron, angles 86 to 94°]", "Mn": "6 F (3 at 2.10 and 3 at 2.19 Å) [MnF₆ octahedron]", "F1": "2 Mn at 2.19 Å (180° apart) and 4 Cs (2 at 3.13 and 2 at 3.19 Å)", "F2": "1 Mn at 2.10 Å, 1 Ba at 2.53 Å and 4 Cs (1 at 3.15, 2 at 3.20 and 1 at 3.46 Å)"}, "shortest_distances_of_other_pairs_Å": {"Cs–Mn": 3.71, "Cs–Ba": 3.97}, "lowest_mixture_of_other_formulas": [{"formula": "Cs2MnF4", "space_group": "I4/mmm", "share_of_atoms": 0.467, "formation_energy_eV_per_atom": -3.004, "structure_is_from": "the Materials Project"}, {"formula": "CsMnF3", "space_group": "P6_3/mmc", "share_of_atoms": 0.333, "formation_energy_eV_per_atom": -3.022, "structure_is_from": "the Materials Project"}, {"formula": "BaF2", "space_group": "Fm-3m", "share_of_atoms": 0.2, "formation_energy_eV_per_atom": -4.197, "structure_is_from": "the Materials Project"}], "energy_above_that_mixture_meV_per_atom": 33}, "notes_on_the_results": {"notes": ["Through its 6 F, Ba shares corners with 6 Mn. Through its 6 F, Mn shares corners with 3 Ba and 3 Mn (Mn–F–Mn 180°). That count leaves out Cs.", "In rougher runs, whose k-points may differ, another magnetic order lies only 2.8 meV per Mn above the one that is given, and has a gap in r²SCAN+U that is about 0.4 eV narrower.", "Occupations of the d shells' natural orbitals, out of 1 for each spin, with U = 1.7 eV on Mn: Mn, majority 1.00 × 3, 0.99 × 2 and minority 0.07 × 2, 0.02 × 3.", "The band gap is indirect, from H to Γ. The least direct gap lies at Γ."]}, "run_times": {"relaxation_and_ground_state": ["The learned potential PET-OMat, first guess at the structure, which DFT may not use (15 atoms): 7 s on 4 vCPUs (Intel Xeon).", "r²SCAN+U single point, 8 runs (spin-polarised): from 9 s (15 atoms, 36 k-points, light settings) to 41 s (15 atoms, 144 k-points) on 4 vCPUs (Intel Xeon), summing to 3.0 min.", "r²SCAN+U single point, 4 runs (30 atoms, spin-polarised, light settings): from 5 s (18 k-points) to 20 s (24 k-points) on 16 vCPUs, summing to 49 s.", "r²SCAN+U relaxation (15 atoms, 36 k-points, spin-polarised, 5 steps): 12 s on 16 vCPUs (Intel Xeon).", "r²SCAN+U single point with band energies, 2 runs (15 atoms, 144 k-points, spin-polarised): 23 s (bands at 13 k-points) and 37 s (bands at 52 k-points) on 16 vCPUs (Intel Xeon).", "Together these used 45 vCPU-minutes."]}}